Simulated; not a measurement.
{"formula": "CeCoIn5", "space_group": "P4/mmm", "property": "altermagnetism and spin splitting", "method": {"name": "r²SCAN", "program": "dft", "known_error": "Its classing of a given order agreed with a second analysis for all 137 antiferromagnets in our tests, so it is as sure as the calculated order and structure."}, "notes": ["The remaining notes are on the crystal's structure and ground state.", "r²SCAN leaves the 4f electron of trivalent Ce at the Fermi level, which can make an insulator a metal. A partly filled 4f shell has several states in r²SCAN, and a calculation can end in one that is up to 0.1 eV per atom above the lowest.", "r²SCAN can give a metal moments that are too large, or that the real one lacks, and can choose the wrong order."], "structure": {"cell": {"a": 4.635, "c": 7.492}, "sites": [["Ce", "1a", 0, 0, 0], ["Co", "1b", 0, 0, 0.5], ["In", "1c", 0.5, 0.5, 0], ["In", "4i", 0, 0.5, 0.3089]], "relaxed_in": "r²SCAN", "starting_structure": "a measured one from the Crystallography Open Database"}, "values": {"is_altermagnet": false, "largest_spin_moment_within_a_sphere_μB": 1.06}, "ground_state": {"method": "r²SCAN", "program": "dft", "energy_above_hull_meV_per_atom": 0, "magnetic_order": "antiferromagnetic"}, "notes_on_the_results": {"notes": ["In the calculated order, Co spins are opposed in all of the Co–Co pairs at 4.64 Å and in none at 6.55 Å. In the calculated order, Ce spins are opposed in all of the Ce–Ce pairs at 4.64 Å and in none at 6.55 Å. The real crystal's pattern can be another.", "It isn't an altermagnet, since a translation takes one spin's atoms to the other's, which makes the two spins' bands the same at every k-point. None of the orders that were searched is one."]}}